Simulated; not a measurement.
{"formula": "Sr3YRhO6", "space_group": "R-3c", "property": "core-level binding energy in X-ray photoemission", "of": {"line": "Rh 3d5/2"}, "method": {"name": "HSE06 without the valence electrons' spin–orbit coupling, with a core electron taken out of one atom in a supercell of 44 atoms, and the valence electrons relaxed (ΔSCF)", "program": "dft", "known_error": "In our tests without moments, this calculation in HSE06 put 15 measured lines of elements past Ti too low by 0.4 to 2.8 eV, so only differences between one element's crystals should be set against measurements."}, "notes": ["The hole leaves the supercell charged. The DFT code adds 0.55 eV for its periodic images, with the electrons' permittivity of 4.2 to 5.0 that it gives in r²SCAN.", "Counted from the valence band's top, an energy tells as much of that top as of the atom's charge, and a spectrum that is counted from the Fermi level would lie higher.", "The energies are the calculation's own, with no measured line to set their scale. In the supercell, the DFT code's search for a lower state of the electrons was off. Satellites, vibrations and surfaces are left out.", "The remaining notes are on the crystal's structure and ground state.", "In our tests on compounds of Rh, Ir, Pd, Pt or Au with oxygen or a halogen, the gap in r²SCAN was typically 30 to 50% narrower than HSE06's, which may itself be too wide."], "values": {"binding_energy_from_the_valence_band_top_eV": 306.4, "counted_from": "the valence band's top"}, "structure": {"cell": {"a": 9.775, "c": 11.335}, "sites": [["Sr", "18e", 0.3696, 0, 0.25], ["Y", "6a", 0, 0, 0.25], ["Rh", "6b", 0, 0, 0], ["O", "36f", 0.0226, 0.179, 0.3877]], "relaxed_in": "r²SCAN", "starting_structure": "a calculated one from the Materials Project"}, "ground_state": {"method": "r²SCAN", "program": "dft", "energy_above_hull_meV_per_atom": 0, "magnetic_order": "none"}, "notes_on_the_results": {"notes": ["The same calculation in plain r²SCAN gives 308.81 eV. Part of that difference is the core's own, and alike in all of the element's crystals."]}, "run_times": {"this_property": ["HSE06 single point (22 atoms, 18 k-points): 21 s on 16 vCPUs (AMD EPYC).", "r²SCAN DFPT permittivity and Born charges with their ground state (22 atoms, 54 k-points, 54-point k-mesh for the density and further k-points of its own for the field's response): 15 s on 16 vCPUs (AMD EPYC).", "pydefect, image-charge correction: 2 s on 4 vCPUs (Intel Xeon).", "HSE06 ΔSCF core-level binding energy from a ground state and a spin-polarised core-hole run (44 atoms, 9 k-points): 4.9 min on 16 vCPUs (AMD EPYC).", "r²SCAN single point (22 atoms, 18 k-points): 9 s on 4 vCPUs (AMD EPYC).", "r²SCAN ΔSCF core-level binding energy from a ground state and a spin-polarised core-hole run (44 atoms, 9 k-points): 26 s on 16 vCPUs (AMD EPYC).", "Together these used 95 vCPU-minutes."]}}